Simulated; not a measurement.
{"formula": "La2GeSi", "space_group": "C2/m", "property": "Bader charges", "method": {"name": "r²SCAN, with Bader's analysis of the density", "program": "our DFT code", "known_error": "In our tests on over 100 crystals, our DFT code's and VASP's mean charges of an element differed by 0.01 e in the median, and by about 0.3 e at most, in perchlorates, where our DFT code's match a calculation with all the electrons."}, "notes": ["A Bader charge is not an oxidation state: in a salt it's usually smaller, and in an alloy it also counts how the atoms share the space.", "Our own script averages the atoms' charges, and gives any maximum of the density on a bond between two like atoms of a non-metal or metalloid to those atoms.", "Electrons between the atoms, as in an electride, count as an atom's unless the density has a maximum there."], "caution": "The crystal's structure or ground state is in some doubt; see the notes after the results.", "structure": {"cell": {"a": 13.7, "b": 4.597, "c": 6.704, "beta": 90.76}, "sites": [["La", "4i", 0.0493, 0, 0.2479], ["La", "4i", 0.2255, 0, 0.743], ["Ge", "4i", 0.4, 0, 0.0639], ["Si", "4i", 0.4094, 0, 0.4429]], "relaxed_in": "r²SCAN", "starting_structure": "a calculated one from the Open Quantum Materials Database"}, "values": {"mean_charges_e": {"La": 1.25, "Ge": -1.28, "Si": -1.21}, "mean_basin_volumes_Å3": {"La": 25.3, "Ge": 28.2, "Si": 26.7}}, "ground_state": {"method": "r²SCAN", "program": "our DFT code", "energy_above_hull_meV_per_atom": 15, "magnetic_order": "ferromagnetic", "kind_of_order_is_decided_in_this_method": false}, "notes_on_the_results": {"notes": ["The remaining notes are on the crystal's structure and ground state.", "The magnetic order is undecided, since the lowest states are too close to rank with confidence. DFT often gives a metal weak moments that the real one lacks, so this one's may not be real."]}, "run_times": {"this_property": ["Our DFT code, r²SCAN single point with Bader charges (8 atoms, 432 k-points, spin-polarised): 87 s on 16 vCPUs (AMD EPYC)."]}}